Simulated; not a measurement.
{"material": "amorphous SiO₂/largely crystalline HfO₂ with an oxide layer of 50% Be and 50% Tm", "family": "dipole layers between amorphous silica and largely crystalline hafnia", "design": {"dopant": "Be", "codopant": "Tm", "share": 50}, "added_cations_1e14_per_cm2": {"Be": 3.63, "Tm": 3.63}, "method": "Learned potentials made this structure. NEP89 quenched the two films, and PET-MAD relaxed them, and then, with every mass set to 25 u, melted the middle of the stack at 5000 K, held it at 3200 K for 4.5 ps, cooled it to 1400 K in 9 ps and then to 100 K, and relaxed it. r²SCAN in our DFT code at 500 eV (PAW, Γ point, dipole correction) then relaxed it for up to 12 steps, towards 0.12 eV/Å. Atoms tagged 0 stayed where the potentials put them, and those tagged 2 moved as one body. The undoped stacks' and crystalline oxides' values were calculated beforehand in our DFT code, with the same PAW files. A threshold shift is the vacuum step of a blank, which is the same stack with a layer of HfO₂, less this stack's. The learned potential is poor for open 4f shells, so it melted Lu in place of Tm, and only the DFT relaxation tells the two apart. There Tm is trivalent, with its 4f electrons held in the core, so their levels are left out of the gap.", "check_against_measurements": "This method missed its check: for six elements, differences between mean shifts were 0.32 V off, where 0.25 was allowed and predicting no change gives 0.44. That supports a large change's direction, and not its size. The other quantities are unchecked. No measured shift was compared for Be. No measured shift was compared for Tm.", "limits": "There is no silicon channel, gate metal or fixed charge, and the layer was put at the interface by hand. The potentials have no explicit long-range electrostatics. PET-MAD's energies favour large dipoles more than r²SCAN's do, so it probably exaggerates differences between layers. The slab's free faces can set its gap. The melt's height is fixed by an assumed volume for each oxide, which the added thickness mostly repeats.", "note": "This is one small glass. Its step scatters from glass to glass by 0.6 to 1.2 V, depending on the layer, so only the mean of many is a prediction. A state's shares are as our DFT code divides it among the atoms, and another division would give other shares.", "caution": "Some of these results are doubtful; see the notes after them.", "zero_of_the_shifts": "The blank only adds HfO₂ to HfO₂, which should shift nothing, yet its vacuum step lies 0.26 ± 0.05 V from that of the stack with no layer, for an unknown cause. So the zero of these shifts is unsure by about that much, and those from the blank were mostly more negative than the measured ones. This layer's mean shift is negative from the blank and positive from the stack with no layer, so the calculation doesn't show which way it moves a threshold.", "threshold_shift_of_all_cells_V": {"mean": -0.06, "standard_error": 0.083, "cells": 127, "mean_from_the_stack_with_no_layer": 0.203}, "r2SCAN": {"vacuum_step_hafnia_less_silica_eV": -0.109, "slab_gap_eV": 4.101, "highest_filled_state_shares": {"Si": 0.02, "O": 0.94, "Hf": 0.01, "Tm": 0.02, "Be": 0.01}, "lowest_empty_state_shares": {"Si": 0.0, "O": 0.45, "Hf": 0.53, "Tm": 0.01, "Be": 0.0}, "threshold_shift_V": -0.288, "largest_force_left_eV_per_angstrom": 0.103, "dopants": {"Be": {"effective_coordination_number": 3.67, "oxygen_bond_angstrom": 1.608, "share_of_its_oxygens_on_Si": 0.47, "share_of_its_oxygens_on_Hf": 0.67}, "Tm": {"effective_coordination_number": 5.68, "oxygen_bond_angstrom": 2.26, "share_of_its_oxygens_on_Si": 0.59, "share_of_its_oxygens_on_Hf": 0.45}}, "Si_O_Si_bridges": 39, "oxygens_on_one_Si": 18, "O_O_bonds": 0}, "structure_from_the_learned_potentials": {"cell_angstrom": [10.5, 10.5, 29.0], "elements": "Si O O Si Si Si Si O O Si Si O Si O O O O O O Si O O Si O O O O Si O Si O Si O O O O O O Si O O O Si O Si O Si Si O Si O Si Si O O Si O O O O O O O Si O Si O O O O O O O O O O Hf O O O O O O Hf Hf O Hf Hf Hf Hf O Hf O O Hf Hf Hf O O O O O O Hf Hf O O O O O O O Hf O O Hf O O O O O Hf O Hf O O O O O O O Hf O Hf O Hf Hf O O O Hf O Hf Hf O Tm O O O Be Be Be O O O O O O Be Tm Tm Tm", "tags": "111001111100101010001101100110101000101010111000011100101001101101110101111211211211111112111211211121221121112122111221211122121221121121112211111111111111111111", "positions_angstrom": [[0.888, 7.542, 14.632], [4.712, 5.259, 10.259], [2.416, 9.363, 11.353], [3.596, 3.694, 6.502], [5.059, 10.08, 8.322], [7.116, 3.024, 13.657], [5.699, 7.9, 12.962], [1.881, 7.566, 13.282], [1.705, 1.819, 16.594], [1.82, 7.908, 11.666], [6.963, 6.134, 8.089], [6.933, 4.547, 8.38], [9.983, 9.399, 10.777], [4.485, 0.013, 5.111], [4.823, 6.577, 12.599], [4.47, 0.942, 7.625], [10.085, 5.155, 12.129], [0.477, 1.61, 7.768], [4.698, 9.013, 7.174], [1.615, 8.083, 6.96], [3.198, 4.725, 12.541], [10.015, 5.851, 9.307], [4.222, 6.594, 6.454], [8.073, 2.509, 12.517], [4.18, 2.614, 16.838], [10.227, 4.294, 7.111], [6.672, 10.283, 8.488], [3.21, 0.057, 10.655], [6.369, 8.385, 11.577], [5.058, 1.201, 6.108], [1.21, 2.614, 11.6], [3.952, 9.093, 5.71], [10.211, 0.004, 9.615], [4.401, 7.62, 5.174], [2.312, 8.982, 5.751], [0.42, 6.954, 6.888], [2.716, 6.778, 10.947], [8.428, 6.353, 7.386], [4.623, 3.786, 9.571], [5.656, 6.439, 7.197], [0.354, 8.012, 10.982], [4.059, 3.789, 8.049], [1.93, 2.66, 10.19], [3.492, 3.107, 10.548], [7.423, 3.341, 9.326], [4.502, 2.638, 5.658], [7.608, 0.792, 7.589], [0.862, 3.185, 7.586], [8.03, 2.126, 8.46], [7.467, 7.72, 10.633], [0.424, 6.57, 17.993], [9.345, 5.324, 10.732], [9.959, 5.845, 7.627], [2.048, 3.235, 6.485], [8.536, 8.855, 10.348], [10.395, 0.1, 8.022], [6.797, 7.174, 9.29], [1.39, 3.783, 9.012], [3.802, 5.15, 5.853], [4.338, 9.861, 9.725], [2.302, 1.089, 9.776], [8.996, 0.065, 7.16], [10.203, 10.222, 12.113], [3.876, 5.819, 11.547], [0.916, 9.347, 7.761], [0.704, 1.201, 15.389], [5.954, 2.903, 9.905], [2.342, 4.49, 16.712], [6.688, 1.162, 6.273], [7.734, 4.401, 14.345], [2.917, 7.122, 7.369], [8.18, 6.423, 11.337], [3.962, 2.706, 19.62], [1.542, 1.166, 19.624], [10.164, 0.341, 16.424], [6.703, 0.404, 23.889], [3.741, 2.705, 12.893], [4.16, 7.909, 17.623], [8.633, 6.181, 22.249], [6.227, 9.808, 15.628], [3.847, 0.057, 20.014], [9.897, 4.14, 21.507], [9.037, 7.539, 20.033], [6.942, 0.113, 19.072], [8.524, 6.872, 17.964], [8.555, 3.944, 10.289], [2.147, 8.117, 17.898], [4.778, 4.589, 17.261], [0.217, 2.553, 20.618], [5.231, 5.981, 22.758], [8.963, 10.29, 19.347], [5.507, 2.481, 20.996], [6.754, 2.225, 19.357], [3.544, 9.572, 22.717], [5.045, 7.303, 19.352], [10.262, 6.017, 20.841], [7.57, 7.759, 21.542], [4.107, 5.349, 19.033], [5.576, 3.261, 13.121], [6.975, 1.954, 14.908], [6.615, 4.982, 23.732], [0.066, 2.455, 14.646], [0.335, 7.682, 22.013], [5.463, 10.023, 22.698], [0.469, 4.64, 17.54], [6.493, 8.697, 19.847], [7.377, 2.847, 21.799], [6.054, 6.368, 20.96], [6.836, 7.418, 14.026], [3.228, 7.793, 20.172], [1.955, 2.644, 21.633], [8.298, 6.187, 16.085], [2.707, 0.716, 21.461], [6.029, 8.052, 22.869], [8.12, 8.668, 17.091], [8.205, 10.306, 15.819], [7.659, 1.144, 17.283], [6.348, 0.436, 21.081], [4.589, 4.268, 21.735], [10.008, 8.259, 14.207], [3.477, 6.712, 23.26], [2.939, 4.324, 20.491], [2.22, 10.065, 17.613], [0.231, 0.293, 18.317], [8.512, 9.438, 22.16], [9.856, 0.972, 21.604], [3.881, 0.778, 11.966], [8.868, 2.568, 23.838], [6.712, 4.043, 16.973], [1.804, 5.807, 21.226], [4.424, 1.458, 22.285], [8.14, 3.095, 18.106], [9.314, 3.871, 16.618], [8.145, 1.097, 22.719], [4.616, 5.807, 15.75], [10.149, 9.379, 20.958], [8.269, 4.224, 22.934], [9.85, 2.199, 18.79], [0.652, 8.972, 19.166], [4.238, 1.065, 14.352], [2.427, 7.84, 22.016], [1.422, 9.771, 21.765], [5.478, 1.153, 15.886], [3.404, 1.057, 18.386], [0.546, 5.942, 14.784], [8.895, 6.164, 13.736], [9.011, 4.985, 18.949], [5.209, 0.35, 17.831], [6.48, 6.571, 18.007], [7.988, 4.62, 15.916], [4.235, 10.424, 13.31], [2.682, 2.969, 16.101], [1.064, 0.084, 14.283], [1.798, 7.885, 15.92], [2.861, 3.278, 14.568], [4.697, 9.014, 13.501], [8.919, 0.142, 14.095], [1.204, 4.039, 19.337], [10.204, 9.824, 13.684], [2.73, 5.379, 14.614], [6.043, 7.634, 16.071], [10.006, 1.855, 12.746]]}, "structure_after_r2SCAN": {"cell_angstrom": [10.5, 10.5, 29.0], "elements": "Si O O Si Si Si Si O O Si Si O Si O O O O O O Si O O Si O O O O Si O Si O Si O O O O O O Si O O O Si O Si O Si Si O Si O Si Si O O Si O O O O O O O Si O Si O O O O O O O O O O Hf O O O O O O Hf Hf O Hf Hf Hf Hf O Hf O O Hf Hf Hf O O O O O O Hf Hf O O O O O O O Hf O O Hf O O O O O Hf O Hf O O O O O O O Hf O Hf O Hf Hf O O O Hf O Hf Hf O Tm O O O Be Be Be O O O O O O Be Tm Tm Tm", "tags": "111001111100101010001101100110101000101010111000011100101001101101110101111211211211111112111211211121221121112122111221211122121221121121112211111111111111111111", "positions_angstrom": [[0.604, 7.773, 14.556], [4.646, 5.324, 10.164], [2.359, 9.45, 11.388], [3.596, 3.694, 6.502], [5.059, 10.08, 8.322], [6.891, 3.21, 13.501], [5.584, 8.023, 12.875], [1.673, 7.613, 13.232], [1.365, 2.184, 16.457], [1.727, 7.998, 11.615], [6.963, 6.134, 8.089], [6.933, 4.547, 8.38], [9.897, 9.48, 10.744], [4.485, 0.013, 5.111], [4.74, 6.724, 12.418], [4.47, 0.942, 7.625], [10.04, 5.264, 12.139], [0.477, 1.61, 7.768], [4.698, 9.013, 7.174], [1.615, 8.083, 6.96], [3.052, 4.857, 12.368], [10.025, 5.906, 9.304], [4.222, 6.594, 6.454], [7.854, 2.698, 12.36], [3.79, 3.072, 16.712], [10.227, 4.294, 7.111], [6.672, 10.283, 8.488], [3.206, 0.092, 10.653], [6.348, 8.518, 11.54], [5.058, 1.201, 6.108], [1.287, 2.633, 11.614], [3.952, 9.093, 5.71], [10.19, 0.073, 9.598], [4.401, 7.62, 5.174], [2.312, 8.982, 5.751], [0.42, 6.954, 6.888], [2.628, 6.91, 10.847], [8.428, 6.353, 7.386], [4.634, 3.814, 9.56], [5.656, 6.439, 7.197], [0.278, 8.111, 10.917], [4.059, 3.789, 8.049], [1.951, 2.671, 10.165], [3.503, 3.119, 10.511], [7.441, 3.354, 9.335], [4.502, 2.638, 5.658], [7.608, 0.792, 7.589], [0.862, 3.185, 7.586], [8.03, 2.126, 8.46], [7.412, 7.794, 10.588], [-0.066, 6.979, 17.902], [9.334, 5.402, 10.725], [9.959, 5.845, 7.627], [2.048, 3.235, 6.485], [8.48, 8.915, 10.254], [10.395, 0.1, 8.022], [6.752, 7.201, 9.265], [1.39, 3.783, 9.012], [3.802, 5.15, 5.853], [4.31, 9.856, 9.716], [2.299, 1.105, 9.747], [8.996, 0.065, 7.16], [10.065, 10.352, 12.043], [3.786, 5.923, 11.411], [0.916, 9.347, 7.761], [0.344, 1.573, 15.286], [5.969, 2.951, 9.922], [1.916, 4.843, 16.479], [6.688, 1.162, 6.273], [7.475, 4.603, 14.185], [2.917, 7.122, 7.369], [8.125, 6.496, 11.297], [3.313, 3.05, 19.452], [0.943, 1.58, 19.404], [9.668, 0.852, 16.263], [6.1, 0.807, 23.664], [3.497, 2.8, 12.824], [3.633, 8.353, 17.419], [8.03, 6.584, 22.024], [5.772, 10.267, 15.54], [3.207, 0.407, 19.79], [9.294, 4.543, 21.282], [8.42, 7.909, 19.798], [6.348, 0.531, 18.888], [7.973, 7.26, 17.728], [8.616, 3.988, 10.237], [1.592, 8.511, 17.849], [4.401, 5.067, 17.02], [-0.375, 2.963, 20.424], [4.628, 6.384, 22.533], [8.342, 10.611, 19.148], [4.884, 2.914, 20.795], [6.11, 2.678, 19.138], [2.94, 9.975, 22.492], [4.485, 7.666, 19.112], [9.662, 6.41, 20.595], [6.966, 8.162, 21.318], [3.593, 5.709, 18.789], [5.338, 3.428, 13.018], [6.783, 2.134, 14.747], [6.012, 5.385, 23.508], [-0.225, 2.81, 14.451], [-0.268, 8.084, 21.788], [4.86, 10.426, 22.473], [-0.001, 5.14, 17.117], [5.908, 9.072, 19.572], [6.774, 3.25, 21.574], [5.457, 6.765, 20.732], [6.628, 7.593, 14.032], [2.649, 8.155, 19.913], [1.352, 3.047, 21.408], [8.259, 6.303, 16.008], [2.104, 1.118, 21.236], [5.426, 8.454, 22.644], [7.709, 8.97, 16.727], [7.762, 10.716, 15.586], [7.077, 1.505, 17.14], [5.745, 0.839, 20.856], [3.986, 4.67, 21.51], [9.773, 8.451, 13.991], [2.873, 7.115, 23.036], [2.313, 4.718, 20.213], [1.594, 10.431, 17.458], [-0.386, 0.671, 18.177], [7.908, 9.841, 21.935], [9.252, 1.375, 21.379], [3.888, 0.842, 11.926], [8.265, 2.971, 23.613], [6.282, 4.346, 16.669], [1.201, 6.21, 21.001], [3.82, 1.861, 22.06], [7.624, 3.549, 18.044], [8.91, 3.986, 16.518], [7.542, 1.499, 22.494], [4.122, 6.209, 15.473], [9.546, 9.772, 20.775], [7.666, 4.626, 22.709], [9.174, 2.482, 18.723], [0.06, 9.355, 19.024], [3.993, 1.291, 14.298], [1.823, 8.242, 21.791], [0.819, 10.174, 21.54], [5.181, 1.681, 15.889], [2.801, 1.442, 18.157], [0.217, 6.187, 14.831], [8.642, 6.367, 13.707], [8.332, 5.38, 18.783], [4.632, 0.734, 17.664], [5.884, 6.912, 17.634], [7.692, 4.794, 15.757], [4.173, 10.595, 13.329], [2.33, 3.341, 15.964], [0.705, 0.405, 14.234], [1.4, 8.248, 15.836], [2.571, 3.486, 14.423], [4.565, 9.111, 13.502], [8.607, 0.34, 13.887], [0.597, 4.45, 19.017], [9.927, 10.045, 13.607], [2.353, 5.566, 14.349], [5.3, 8.197, 15.83], [9.817, 2.025, 12.592]]}, "notes_on_the_results": {"known_limit": "Where our DFT code holds a lanthanide's 4f shell in the core, it uses pslibrary's PAW files with an added f projector. That projector was set by agreement with VASP, so a repeat in VASP isn't wholly independent. "}, "run_times": ["melt and quench of 2 cells with the learned potential PET-MAD, 64 runs (162 atoms): 2,083 to 5,245 s each on 4 vCPUs (AMD EPYC, Intel Xeon).", "r²SCAN relaxation in our DFT code, 128 runs (162 atoms): 116 to 1,040 s each on 16 vCPUs (AMD EPYC, Intel Xeon).", "HSE06 single point in our DFT code, 4 runs (162 atoms): 441 to 1,067 s each on 16 vCPUs (AMD EPYC, Intel Xeon)."]}